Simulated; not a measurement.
{"formula": "In2(N2H6)F8·2H2O", "space_group": "P-1", "property": "Bader charges", "method": {"name": "r²SCAN+rVV10, with Bader's analysis of the density", "program": "our DFT code", "known_error": "In our tests on over 100 crystals, our DFT code's and VASP's mean charges of an element differed by 0.01 e in the median, and by about 0.3 e at most, in perchlorates, where our DFT code's match a calculation with all the electrons."}, "notes": ["Sites are numbered by element in the order of the structure's list, and are given only where an element's atoms differ by 0.05 e or more.", "A Bader charge is not an oxidation state: in a salt it's usually smaller, and in an alloy it also counts how the atoms share the space.", "Our own script averages the atoms' charges, and gives any maximum of the density on a bond between two like atoms of a non-metal or metalloid to those atoms.", "The remaining notes are on the crystal's structure and ground state.", "The gap in r²SCAN+rVV10 is typically 20 to 30% too narrow, by our tests."], "values": {"mean_charges_e": {"N": -0.82, "H": 0.6, "In": 2.19, "O": -1.28, "F": -0.78}, "charges_of_unlike_sites_e": {"H1": 0.57, "H2": 0.66, "H3": 0.55, "H4": 0.54, "H5": 0.68}, "mean_basin_volumes_Å3": {"N": 11.7, "H": 1.7, "In": 10.7, "O": 16.4, "F": 15.2}}, "structure": {"cell": {"a": 5.725, "b": 6.148, "c": 6.743, "alpha": 70.21, "beta": 89.8, "gamma": 81.11}, "sites": [["N", "2i", 0.0632, 0.0345, 0.0732], ["H", "2i", 0.0516, 0.9427, 0.8098], ["H", "2i", 0.0989, 0.3858, 0.2901], ["H", "2i", 0.119, 0.1916, 0.9877], ["H", "2i", 0.2055, 0.9044, 0.1429], ["H", "2i", 0.2301, 0.1325, 0.4439], ["In", "2i", 0.4379, 0.5861, 0.7226], ["O", "2i", 0.2432, 0.2668, 0.3117], ["F", "2i", 0.1391, 0.4264, 0.7783], ["F", "2i", 0.2166, 0.9173, 0.6334], ["F", "2i", 0.3744, 0.6794, 0.0072], ["F", "2i", 0.3869, 0.6918, 0.3829]], "relaxed_in": "r²SCAN+rVV10", "starting_structure": "a measured one from the Crystallography Open Database"}, "ground_state": {"method": "r²SCAN+rVV10", "program": "our DFT code", "energy_above_hull_meV_per_atom": 38, "magnetic_order": "none"}, "run_times": {"this_property": ["Our DFT code, r²SCAN+rVV10 single point with Bader charges (24 atoms, 180 k-points): 12 s on 16 vCPUs (AMD EPYC)."]}}